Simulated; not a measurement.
{"formula": "YPd3Ga2", "space_group": "P6/mmm", "property": "electric field gradients and quadrupole couplings", "method": {"name": "r²SCAN", "program": "our DFT code", "known_error": "In our tests on 74 crystals, 83 quadrupole couplings of various elements lay typically 10% from the measured ones, and within 25% four times in five, though small ones can be far off."}, "notes": ["The gradients are for atoms at rest. Vzz is the tensor's principal value of largest size. A coupling is the size of eQVzz/h, for the isotope's tabulated quadrupole moment Q (Stone, IAEA, INDC(NDS)-0833, 2021).", "The gradient at Pd is what is left of large parts that cancel. In our repeats of gradients over 0.3 × 10²¹ V/m² that passed our other checks, our DFT code's and VASP's sizes differed by over a quarter at 3 of 36 sites of Pd and 12 of 55 of Pt."], "caution": "Some of these results are doubtful; see the notes after them.", "values": {"sites": {"Y": {"Vzz_1e21_V_per_m2": 0.39, "asymmetry": 0.0}, "Pd": {"Vzz_1e21_V_per_m2": -4.24, "asymmetry": 0.9, "isotope": "105Pd", "quadrupole_coupling_size_MHz": 67.7, "highest_NQR_line_MHz": 18.2}, "Ga": {"Vzz_1e21_V_per_m2": -8.18, "asymmetry": 0.0, "Vzz_axis": "along c", "isotope": "69Ga", "quadrupole_coupling_size_MHz": 33.8, "highest_NQR_line_MHz": 16.9}}}, "structure": {"cell": {"a": 5.533, "c": 3.957}, "sites": [["Y", "1a", 0, 0, 0], ["Pd", "3g", 0.5, 0, 0.5], ["Ga", "2c", "1/3", "2/3", 0]], "relaxed_in": "r²SCAN", "starting_structure": "a calculated one from the Alexandria database"}, "ground_state": {"method": "r²SCAN", "program": "our DFT code", "energy_above_hull_meV_per_atom": 49, "magnetic_order": "none"}, "notes_on_the_results": {"notes": ["By Löwdin's projections, Ga's p orbital along the axis of Vzz holds 0.88 electrons, and the two across it 0.75 each on average. These counts move charge from anions to cations, so they compare only between sites with like neighbours, and to about 0.03 electron. In our tests an imbalance of under 0.2 electron followed the gradient poorly.", "At Y and Pd, a coarser mesh of k-points may change the gradient by up to a quarter, or by 0.04 × 10²¹ V/m² where it is small.", "Where the asymmetry is near 1, Vzz's sign and axis say little.", "The remaining notes are on the crystal's structure and ground state.", "The crystal lies 49 meV per atom above another structure of this formula, one from Alexandria in space group P6_3/mmc."]}, "run_times": {"this_property": ["Our DFT code, r²SCAN single point with electric field gradients (6 atoms, 4,725 k-points): 16 s on 16 vCPUs (Intel Xeon).", "Our DFT code, r²SCAN single point with electric field gradients (6 atoms, 2,304 k-points): 16 s on 4 vCPUs (Intel Xeon).", "Our DFT code, r²SCAN single point (6 atoms, 1,053 k-points): 16 s on 4 vCPUs (Intel Xeon).", "Together these used 6.4 vCPU-minutes."]}}